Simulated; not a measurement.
{"formula": "Ca5Zn4Ge", "space_group": "P4/mmm", "property": "orbital make-up of the electronic states", "method": {"name": "r²SCAN, with Löwdin's projections of the states", "program": "our DFT code", "known_error": "In our tests on 61 crystals, our DFT code and VASP agreed within 0.05 eV on a centre and 1 point on a share nine times in ten, but another choice of orbitals often changes a share by 10 to 60% of itself, and typically moves a centre by 0.1 eV, or by 0.3 for an early metal's d and 0.7 for a metal's p."}, "notes": ["Our DFT code projects the states on free atoms' orbitals, made orthogonal by Löwdin's method, and our own script averages over energy, so counts and shares are approximate.", "A shell's centre is the mean energy of the middle 80% of its filled states, over all its element's atoms, and its marks are the means around their 10% and 90% points. Its count includes its share of the bonds, so a formally empty shell has one too.", "In our tests against measurement (in arXiv:1505.05245 and arXiv:2007.11150), r²SCAN put the d states of Zn and Cd 1.6 to 3.2 eV too high.", "Energies are from the Fermi level, and states are counted down to −17 eV. A shell may have gaps between its marks, so its centre is a mean and needn't be a level. Weight in a distant band can pull a mark far out, and the centre too.", "Densities of states are of both spins, and are converged to about 5%, except beside narrow peaks and in dips. Those at the Fermi level are averaged over about 0.1 eV, so beside a steep edge they take in its tail.", "The empty d shell of Ca is projected on for the shares, and not for the counts.", "The d shell of Ca is wide enough to take in part of the neighbours' states, so its weight at the Fermi level can be too high."], "caution": "Some of these results are doubtful; see the notes after them.", "values": {"filled_shells": {"Zn 3d": {"electrons_per_atom": 10.0, "centre_eV": -7.18, "lower_mark_eV": -7.3, "upper_mark_eV": -7.1}, "Ge 4s": {"electrons_per_atom": 1.8, "centre_eV": -8.1, "lower_mark_eV": -9.0, "upper_mark_eV": -4.9}, "Ge 4p": {"electrons_per_atom": 3.7, "centre_eV": -1.86, "lower_mark_eV": -3.4, "upper_mark_eV": -0.6}}, "states_at_the_fermi_level_per_eV_per_atom": 0.59, "mean_states_per_eV_per_atom_in_ranges_from_the_fermi_level": {"−1.5 to 0 eV": 0.55, "−0.3 to 0 eV": 0.67, "0 to 0.3 eV": 0.5, "0 to 1.5 eV": 0.48}, "shares_at_the_fermi_level_percent": {"Ca 3d": 47, "Ge 4p": 9, "Ge 4s": 1, "the rest": 44}, "states_at_the_fermi_level_per_eV_per_atom_of_its_element": {"Ca 3d": 0.55, "Zn 3d": 0.006, "Ge 4s": 0.031, "Ge 4p": 0.53}}, "structure": {"cell": {"a": 3.646, "c": 18.217}, "sites": [["Ca", "1a", 0, 0, 0], ["Ca", "2g", 0, 0, 0.2014], ["Ca", "2g", 0, 0, 0.4029], ["Zn", "2h", 0.5, 0.5, 0.0987], ["Zn", "2h", 0.5, 0.5, 0.3002], ["Ge", "1d", 0.5, 0.5, 0.5]], "relaxed_in": "r²SCAN", "starting_structure": "a calculated one from the Alexandria database"}, "ground_state": {"method": "r²SCAN", "program": "our DFT code", "energy_above_hull_meV_per_atom": 109, "magnetic_order": "none"}, "notes_on_the_results": {"notes": ["Within 1.5 eV of the Fermi level the density of states, per eV and atom and averaged over about 0.1 eV, is highest (0.73) at −0.55 eV. Within 1.5 eV of the Fermi level it is lowest (0.37) at −1.45 eV.", "The rest of the states lies in shells that aren't named, such as most elements' outer s, or in no orbital, as between the atoms. At the Fermi level it is so large that the named shells are a poor description. Most metals' empty p shells aren't projected on, so their neighbours' counts and shares take in part of that weight."]}, "run_times": {"this_property": ["Our DFT code, r²SCAN single point with density of states, 2 runs (10 atoms, 300 k-points, 1,296-point k-mesh for the density of states): 22 to 23 s each on 16 vCPUs (AMD EPYC).", "Of these, the runs added for the analysis of the shells (methods run: r²SCAN) used 5.9 vCPU-minutes.", "Of these, the runs added for the analysis of the Fermi level (methods run: r²SCAN) used 6.1 vCPU-minutes.", "A calculation may also rest on runs that weren't added for it."]}}